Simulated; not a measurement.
{"subject": "A step of wet etching: the Si–C bond of SiF₃–CH=CH₂, attacked in water by water, with 3 further water molecules", "context": "The cluster is a free molecule that stands for one site of a low-k film, as made or after a plasma, with no lattice to hold it. The etchant is met in rinses and every aqueous bath. Clusters and etchants are crossed systematically, so this needn't be a workable etch, and one step's rate isn't a film's etch rate.", "cluster_smiles": "C=[CH:2][Si:1](F)(F)F", "etchant_smiles": "[OH2:3]", "numbered_atoms": "1 is the centre, 2 leaves it, and 3 or an atom like it attacks. Protons on N, O, S and halogens are free to move, so the names are of the starting forms.", "total_charge": 0, "method": {"search": "A learned potential (OrbMol-v2), with a correction for the solvent that we fitted to DFT, searched at random for the complexes, intermediates and saddles, with protons passing directly or by way of the other molecules. It kept only paths on which the named etchant breaks the named bond, though a water may bind the centre too, and which leave the cluster's other bonds whole. So an attack by another of the molecules, on another bond or on a capping group may be faster. Most of that search ran on a quicker network that we taught to copy the potential, which then refined the lowest. All structures are closed shells, so no path by way of radicals, or of the solid's own electrons and holes, was searched.", "structures_and_vibrations": "B3LYP-D4 in PySCF, in a C-PCM continuum of water with SMD's radii (but at least 2 Å for metals), then converged the lowest candidates, followed each saddle downhill to both its ends by relaxations in short steps, and gave the vibrations, by differences of its forces. Its basis is def2-SVP on H to F, and def2-TZVP on heavier atoms without the main groups' f functions, with diffuse functions on N, chalcogens and halogens. Every structure, vibration and energy here is from DFT or beyond. ", "energies": "Final energies are single points by PySCF, in the def2-TZVPD basis with density fitting, in SMD's continuum of water at 25 °C, with SMD18's radii for Br and I and at least 2 Å for each metal. Elements past Kr have def2's scalar-relativistic core potentials, and there is no other relativity, no spin–orbit coupling and no counterpoise correction. The second continuum is C-PCM, with 1.2 times the van der Waals radii (1.32 Å for H, and at least 2.4 Å for metals) and no surface tensions. The values in a vacuum are on the same structures. There most ions with two or more negative charges don't bind their last electrons, which only the basis holds in. CCSD(T) is a composite estimate of its basis limit in a vacuum, with ωB97M-V's solvation energy added: Hartree–Fock in quadruple zeta, MP2's correlation extrapolated from triple and quadruple zeta (both by PySCF), and Psi4's DLPNO-CCSD(T) less its local MP2 in triple zeta, with its normal cut-offs, but for a tight one on pairs and looser ones on triples. The bases are jun-cc-pV(n+d)Z for H, B to F and Al to Cl, cc-pwCVnZ for the d block, and aug-cc-pwCVnZ less its highest diffuse shell for the heavier p block, with core potentials from Cu on. The d block's outer cores and the heavier p block's d shells are correlated, and other cores are frozen. On 14 small reactions of ours, the local approximation was 0.014 eV (0.6% of their mean size) from canonical CCSD(T) on average, and at most 0.04 eV (3%), and bound every complex a little too weakly.", "charges_and_bond_orders": "Charges, Wiberg's bond orders (both in intrinsic atomic orbitals) and frontier levels are ωB97M-V's in SMD. Atoms are numbered by their lines in that point's own structure, and angles are in degrees.", "free_energies": "A free energy adds to each method's energy the zero-point and thermal terms of a rigid rotor and harmonic oscillator, with Grimme's free-rotor entropy for soft modes, at 1 mol/L. Each state is the lowest arrangement that was found for it, with no symmetry number or entropy of conformers, so values are for one bond. Changes of conformer and of hydrogen bonds, the moves of protons away from an intermediate's centre or within the reactants' and products' complexes, and a metal's uptake of water are all taken to be fast.", "barriers_and_rates": "The barrier is the largest rise in free energy along the path, from the separate reactants, their complex, or any intermediate that is reached before that rise's top. B3LYP-D4, with estimated thermal terms, judges which minima off the path are so reached. But where such a minimum seemed deep enough to raise the barrier, and its way in lay within about 30 kJ/mol of that top, ωB97M-V at 25 °C settles it for all methods. Every method's barrier is along the path that is lowest by ωB97M-V, which needn't be its own lowest. Rates are Eyring's, with no tunnelling or recrossing. The continuum is that of pure water at 25 °C at every temperature, which is a rough stand-in for a hot or concentrated bath, and its own entropy is counted in the energy. Bringing molecules together costs a gas's entropy here, so a barrier from the separate reactants probably grows too fast with temperature, by roughly 15 kJ/mol in 100 K, and these rates give no reliable activation energy."}, "known_errors": "These calculations missed their check against measurements, in every method. On 31 measured rates of molecules in water, ωB97M-V's barriers are 13 kJ/mol (17%) off on average, which is over a hundredfold in rate. It orders 49 of 53 clearly different pairs of molecules' rates rightly, but its differences are about as far off as the measured ones are large. Against 19 etch rates of Si, Ge and their compounds, each taken as one site's barrier, it's 27 kJ/mol (30%) off, and orders only 16 of 21 clear pairs rightly, so it doesn't predict selectivities. Its 22 activation energies are 30 kJ/mol (51%) too low on average. No molecule tested an oxidation, fluoride's attack on Si, or any bond of Si or Ge but Si–O, and nothing tested HfO₂, ZrO₂, a low-k film or any III–V compound but AlN. In our own tests, three new searches in place of the one, with an earlier and less thorough way of following them up, moved 102 barriers by 4 kJ/mol (6%) on average, 13 of them by over 10, and by at most 26. Converging and vibrating the structures again in a triple-zeta basis on every atom moved 21 smaller cases' barriers by 1.2 kJ/mol (1.4%) on average, and by at most 4. The forces leave out the grid's response. Adding it, on a finer grid, moved 34 structures' free energies by 0.3 kJ/mol on average (0.4% of a typical barrier), and by at most 3.", "separate_reactants": {"about": "The zero of every level is the cluster alone at 1 mol/L, and the etchant together with its waters at 13.8 mol/L, which is pure water's 55.3 shared among such clusters, each in the continuum.", "cluster": {"centre": "Si3", "centre's_charge": 2.03, "centre's_neighbours": [{"atoms": "Si3–C2", "group": "CH(C), which leaves", "length_ang": 1.812, "bond_order": 0.82, "charge": -0.67}, {"atoms": "Si3–F4", "group": "F", "length_ang": 1.598, "bond_order": 0.66, "charge": -0.57, "hydrogen_bonds_accepted": 0, "angle_from_the_leaving_atom": 113}, {"atoms": "Si3–F5", "group": "F", "length_ang": 1.595, "bond_order": 0.66, "charge": -0.57, "hydrogen_bonds_accepted": 0, "angle_from_the_leaving_atom": 112}, {"atoms": "Si3–F6", "group": "F", "length_ang": 1.598, "bond_order": 0.66, "charge": -0.57, "hydrogen_bonds_accepted": 0, "angle_from_the_leaving_atom": 114}], "highest_filled_eV": -10.8, "lowest_empty_eV": 0.924}, "etchant_with_its_waters": {"molecules": "4 H₂O", "highest_filled_eV": -11.552}}, "mechanism": "associative: the centre takes a new group, and the bond breaks afterwards", "lowest_path_found": [{"point": "the reactants' complex", "molecules": "SiC₂H₃F₃ + 4 H₂O", "free_energy_at_25_C_kJ_per_mol": {"ωB97M-V": 27.0, "PBE0-D3(BJ)": 31.1, "r²SCAN-D4": 26.0, "LC-ωPBE-D3(BJ)": 31.1, "CCSD(T)": 31.9, "ωB97M-V in C-PCM": 28.7}, "energy_without_thermal_terms_by_ωB97M-V_kJ_per_mol": -17.7, "centre": "Si3", "centre's_charge": 1.97, "centre's_neighbours": [{"atoms": "Si3–C2", "group": "CH(C), which leaves", "length_ang": 1.827, "bond_order": 0.82, "charge": -0.64}, {"atoms": "Si3–F4", "group": "F", "length_ang": 1.62, "bond_order": 0.61, "charge": -0.59, "hydrogen_bonds_accepted": 0, "angle_from_the_leaving_atom": 105}, {"atoms": "Si3–F5", "group": "F", "length_ang": 1.604, "bond_order": 0.65, "charge": -0.57, "hydrogen_bonds_accepted": 0, "angle_from_the_leaving_atom": 119}, {"atoms": "Si3–F6", "group": "F", "length_ang": 1.603, "bond_order": 0.64, "charge": -0.57, "hydrogen_bonds_accepted": 0, "angle_from_the_leaving_atom": 119}]}, {"point": "saddle 1", "what": "Between the two ends of its descents, Si3–O8 forms.", "unstable_mode_per_cm": "108i", "that_mode_mostly_changes": ["Si3–O8"], "free_energy_at_25_C_kJ_per_mol": {"ωB97M-V": 30.8, "PBE0-D3(BJ)": 34.5, "r²SCAN-D4": 29.8, "LC-ωPBE-D3(BJ)": 34.2, "CCSD(T)": 36.8, "ωB97M-V in C-PCM": 33.6}, "energy_without_thermal_terms_by_ωB97M-V_kJ_per_mol": -19.5, "centre": "Si3", "centre's_charge": 1.95, "centre's_neighbours": [{"atoms": "Si3–C2", "group": "CH(C), which leaves", "length_ang": 1.836, "bond_order": 0.81, "charge": -0.63}, {"atoms": "Si3–F4", "group": "F", "length_ang": 1.612, "bond_order": 0.64, "charge": -0.58, "hydrogen_bonds_accepted": 0, "angle_from_the_leaving_atom": 120}, {"atoms": "Si3–F5", "group": "F", "length_ang": 1.611, "bond_order": 0.63, "charge": -0.58, "hydrogen_bonds_accepted": 0, "angle_from_the_leaving_atom": 121}, {"atoms": "Si3–F6", "group": "F", "length_ang": 1.635, "bond_order": 0.59, "charge": -0.61, "hydrogen_bonds_accepted": 0, "angle_from_the_leaving_atom": 103}, {"atoms": "Si3–O8", "group": "OH₂", "length_ang": 2.3, "bond_order": 0.21, "charge": -0.71, "hydrogen_bonds_accepted": 1, "angle_from_the_leaving_atom": 83}]}, {"point": "intermediate 1", "what": "an adduct", "molecules": "SiC₂H₅OF₃ + 3 H₂O", "free_energy_at_25_C_kJ_per_mol": {"ωB97M-V": 21.3, "PBE0-D3(BJ)": 22.1, "r²SCAN-D4": 15.0, "LC-ωPBE-D3(BJ)": 19.2, "CCSD(T)": 28.3, "ωB97M-V in C-PCM": 28.0}, "energy_without_thermal_terms_by_ωB97M-V_kJ_per_mol": -25.5, "centre": "Si3", "centre's_charge": 1.92, "centre's_neighbours": [{"atoms": "Si3–C2", "group": "CH(C), which leaves", "length_ang": 1.858, "bond_order": 0.77, "charge": -0.62}, {"atoms": "Si3–F4", "group": "F", "length_ang": 1.712, "bond_order": 0.48, "charge": -0.62, "hydrogen_bonds_accepted": 1, "angle_from_the_leaving_atom": 95}, {"atoms": "Si3–F5", "group": "F", "length_ang": 1.697, "bond_order": 0.51, "charge": -0.65, "hydrogen_bonds_accepted": 0, "angle_from_the_leaving_atom": 93}, {"atoms": "Si3–F6", "group": "F", "length_ang": 1.644, "bond_order": 0.6, "charge": -0.6, "hydrogen_bonds_accepted": 0, "angle_from_the_leaving_atom": 121}, {"atoms": "Si3–O10", "group": "OH₂", "length_ang": 1.741, "bond_order": 0.56, "charge": -0.72, "hydrogen_bonds_accepted": 0, "angle_from_the_leaving_atom": 122}], "imaginary_modes_counted_as_real_per_cm": ["40i"]}, {"point": "saddle 2", "what": "Between the two ends of its descents, H21 moves from O10 to O8.", "unstable_mode_per_cm": "238i", "that_mode_mostly_changes": ["O10–H21", "O8–H21"], "free_energy_at_25_C_kJ_per_mol": {"ωB97M-V": 21.7, "PBE0-D3(BJ)": 20.2, "r²SCAN-D4": 11.9, "LC-ωPBE-D3(BJ)": 18.2, "CCSD(T)": 31.8, "ωB97M-V in C-PCM": 31.0}, "energy_without_thermal_terms_by_ωB97M-V_kJ_per_mol": -16.8, "centre": "Si3", "centre's_charge": 1.91, "centre's_neighbours": [{"atoms": "Si3–C2", "group": "CH(C), which leaves", "length_ang": 1.865, "bond_order": 0.76, "charge": -0.62}, {"atoms": "Si3–F4", "group": "F", "length_ang": 1.729, "bond_order": 0.47, "charge": -0.63, "hydrogen_bonds_accepted": 1, "angle_from_the_leaving_atom": 94}, {"atoms": "Si3–F5", "group": "F", "length_ang": 1.712, "bond_order": 0.5, "charge": -0.66, "hydrogen_bonds_accepted": 0, "angle_from_the_leaving_atom": 93}, {"atoms": "Si3–F6", "group": "F", "length_ang": 1.65, "bond_order": 0.59, "charge": -0.6, "hydrogen_bonds_accepted": 0, "angle_from_the_leaving_atom": 120}, {"atoms": "Si3–O10", "group": "OH", "length_ang": 1.706, "bond_order": 0.63, "charge": -0.81, "hydrogen_bonds_accepted": 1, "angle_from_the_leaving_atom": 122}], "other_changing_bonds": [{"atoms": "O8–H21", "length_ang": 1.148, "bond_order": 0.48}, {"atoms": "O10–H21", "length_ang": 1.277, "bond_order": 0.35}], "other_imaginary_modes_counted_as_real_per_cm": ["6i"]}, {"point": "intermediate 2", "what": "an adduct", "molecules": "SiC₂H₄OF₃⁻ + H₃O⁺ + 2 H₂O", "free_energy_at_25_C_kJ_per_mol": {"ωB97M-V": 21.6, "PBE0-D3(BJ)": 19.5, "r²SCAN-D4": 13.8, "LC-ωPBE-D3(BJ)": 19.0, "CCSD(T)": 33.1, "ωB97M-V in C-PCM": 35.4}, "energy_without_thermal_terms_by_ωB97M-V_kJ_per_mol": -32.1, "centre": "Si3", "centre's_charge": 1.9, "centre's_neighbours": [{"atoms": "Si3–C2", "group": "CH(C), which leaves", "length_ang": 1.87, "bond_order": 0.75, "charge": -0.62}, {"atoms": "Si3–F4", "group": "F", "length_ang": 1.649, "bond_order": 0.6, "charge": -0.6, "hydrogen_bonds_accepted": 0, "angle_from_the_leaving_atom": 120}, {"atoms": "Si3–F5", "group": "F", "length_ang": 1.719, "bond_order": 0.49, "charge": -0.66, "hydrogen_bonds_accepted": 0, "angle_from_the_leaving_atom": 92}, {"atoms": "Si3–F6", "group": "F", "length_ang": 1.731, "bond_order": 0.46, "charge": -0.63, "hydrogen_bonds_accepted": 1, "angle_from_the_leaving_atom": 94}, {"atoms": "Si3–O7", "group": "OH", "length_ang": 1.701, "bond_order": 0.65, "charge": -0.85, "hydrogen_bonds_accepted": 1, "angle_from_the_leaving_atom": 122}]}, {"point": "saddle 3", "what": "Between the two ends of its descents, Si3–O8 forms, Si3–C2 breaks, H16 moves from O7 to O8 and H17 moves from O8 to C2.", "unstable_mode_per_cm": "828i", "that_mode_mostly_changes": ["O8–H17", "C2–H17"], "free_energy_at_25_C_kJ_per_mol": {"ωB97M-V": 117.8, "PBE0-D3(BJ)": 109.2, "r²SCAN-D4": 92.9, "LC-ωPBE-D3(BJ)": 114.8, "CCSD(T)": 134.1, "ωB97M-V in C-PCM": 124.5}, "energy_without_thermal_terms_by_ωB97M-V_kJ_per_mol": 75.5, "centre": "Si3", "centre's_charge": 1.97, "centre's_neighbours": [{"atoms": "Si3–C2", "group": "CH₂(C), which leaves", "length_ang": 1.981, "bond_order": 0.51, "charge": -0.65}, {"atoms": "Si3–F4", "group": "F", "length_ang": 1.683, "bond_order": 0.51, "charge": -0.63, "hydrogen_bonds_accepted": 0, "angle_from_the_leaving_atom": 86}, {"atoms": "Si3–F5", "group": "F", "length_ang": 1.638, "bond_order": 0.61, "charge": -0.6, "hydrogen_bonds_accepted": 0, "angle_from_the_leaving_atom": 117}, {"atoms": "Si3–F6", "group": "F", "length_ang": 1.691, "bond_order": 0.51, "charge": -0.64, "hydrogen_bonds_accepted": 0, "angle_from_the_leaving_atom": 90}, {"atoms": "Si3–O8", "group": "OH₂", "length_ang": 3.274, "bond_order": 0, "charge": -0.7, "hydrogen_bonds_accepted": 1, "angle_from_the_leaving_atom": 54}, {"atoms": "Si3–O10", "group": "OH", "length_ang": 1.668, "bond_order": 0.71, "charge": -0.87, "hydrogen_bonds_accepted": 1, "angle_from_the_leaving_atom": 125}], "other_changing_bonds": [{"atoms": "C2–H17", "length_ang": 1.275, "bond_order": 0.51}, {"atoms": "O8–H17", "length_ang": 1.395, "bond_order": 0.27}]}, {"point": "the products' complex", "molecules": "SiH₃O₂F₃ + C₂H₄ + 2 H₂O", "free_energy_at_25_C_kJ_per_mol": {"ωB97M-V": -73.1, "PBE0-D3(BJ)": -66.2, "r²SCAN-D4": -79.4, "LC-ωPBE-D3(BJ)": -74.8, "CCSD(T)": -67.2, "ωB97M-V in C-PCM": -63.9}, "energy_without_thermal_terms_by_ωB97M-V_kJ_per_mol": -114.2, "centre": "Si3", "centre's_charge": 2.03, "centre's_neighbours": [{"atoms": "Si3–C2", "group": "CH₂(C), which leaves", "length_ang": 4.296, "bond_order": 0, "charge": -0.35}, {"atoms": "Si3–F4", "group": "F", "length_ang": 1.635, "bond_order": 0.6, "charge": -0.6, "hydrogen_bonds_accepted": 0}, {"atoms": "Si3–F5", "group": "F", "length_ang": 1.687, "bond_order": 0.52, "charge": -0.65, "hydrogen_bonds_accepted": 0}, {"atoms": "Si3–F6", "group": "F", "length_ang": 1.677, "bond_order": 0.52, "charge": -0.65, "hydrogen_bonds_accepted": 0}, {"atoms": "Si3–O8", "group": "OH", "length_ang": 1.655, "bond_order": 0.74, "charge": -0.92, "hydrogen_bonds_accepted": 0}, {"atoms": "Si3–O10", "group": "OH₂", "length_ang": 1.73, "bond_order": 0.55, "charge": -0.73, "hydrogen_bonds_accepted": 0}], "imaginary_modes_counted_as_real_per_cm": ["7i"]}], "barrier": {"at_25_C_kJ_per_mol": {"ωB97M-V": 117.8, "PBE0-D3(BJ)": 109.2, "r²SCAN-D4": 92.9, "LC-ωPBE-D3(BJ)": 114.8, "CCSD(T)": 134.1, "ωB97M-V in C-PCM": 124.5}, "range_over_the_methods_kJ_per_mol": 41.2, "that_range_as_percent_of_ωB97M-V's_barrier": 35, "by_ωB97M-V_it_runs": "from the separate reactants to saddle 3", "its_parts_by_ωB97M-V_kJ_per_mol": {"energy_in_a_vacuum": 111.4, "the_continuum": -36.0, "zero_point_energy": -3.8, "thermal_enthalpy": -2.4, "minus_T_times_entropy": 48.5}, "the_same_rise_by_the_structures'_B3LYP-D4_kJ_per_mol": 114.1}, "rates": [{"celsius": 25, "barrier_by_ωB97M-V_kJ_per_mol": 117.8, "log10_of_the_rate_per_second_in_pure_water": {"ωB97M-V": -7.8, "PBE0-D3(BJ)": -6.3, "r²SCAN-D4": -3.5, "LC-ωPBE-D3(BJ)": -7.3, "CCSD(T)": -10.7, "ωB97M-V in C-PCM": -9.0}}, {"celsius": 80, "barrier_by_ωB97M-V_kJ_per_mol": 127.2, "log10_of_the_rate_per_second_in_pure_water": {"ωB97M-V": -6.0, "PBE0-D3(BJ)": -4.7, "r²SCAN-D4": -2.3, "LC-ωPBE-D3(BJ)": -5.5, "CCSD(T)": -8.4, "ωB97M-V in C-PCM": -6.9}}, {"celsius": 160, "barrier_by_ωB97M-V_kJ_per_mol": 140.9, "log10_of_the_rate_per_second_in_pure_water": {"ωB97M-V": -4.0, "PBE0-D3(BJ)": -3.0, "r²SCAN-D4": -1.0, "LC-ωPBE-D3(BJ)": -3.7, "CCSD(T)": -6.0, "ωB97M-V in C-PCM": -4.8}}], "another_path": {"mechanism": "associative: the centre takes a new group, and the bond breaks afterwards", "points": ["the reactants' complex", "saddle 1", "intermediate 1", {"point": "saddle 4", "what": "Between the two ends of its descents, Si3–C2 breaks, H17 moves from O8 to C2, H19 moves from O10 to O8 and H21 moves from O7 to O10.", "unstable_mode_per_cm": "994i", "that_mode_mostly_changes": ["O8–H17", "C2–H17"], "free_energy_at_25_C_kJ_per_mol": {"ωB97M-V": 121.0, "PBE0-D3(BJ)": 114.2, "r²SCAN-D4": 96.8, "LC-ωPBE-D3(BJ)": 118.7, "CCSD(T)": 137.4, "ωB97M-V in C-PCM": 130.3}, "energy_without_thermal_terms_by_ωB97M-V_kJ_per_mol": 82.2, "centre": "Si3", "centre's_charge": 1.95, "centre's_neighbours": [{"atoms": "Si3–C2", "group": "CH₂(C), which leaves", "length_ang": 1.98, "bond_order": 0.52, "charge": -0.66}, {"atoms": "Si3–F4", "group": "F", "length_ang": 1.642, "bond_order": 0.6, "charge": -0.6, "hydrogen_bonds_accepted": 0, "angle_from_the_leaving_atom": 118}, {"atoms": "Si3–F5", "group": "F", "length_ang": 1.69, "bond_order": 0.51, "charge": -0.64, "hydrogen_bonds_accepted": 0, "angle_from_the_leaving_atom": 86}, {"atoms": "Si3–F6", "group": "F", "length_ang": 1.694, "bond_order": 0.51, "charge": -0.65, "hydrogen_bonds_accepted": 0, "angle_from_the_leaving_atom": 90}, {"atoms": "Si3–O7", "group": "OH", "length_ang": 1.66, "bond_order": 0.73, "charge": -0.9, "hydrogen_bonds_accepted": 1, "angle_from_the_leaving_atom": 123}], "other_changing_bonds": [{"atoms": "C2–H17", "length_ang": 1.292, "bond_order": 0.49}, {"atoms": "O8–H17", "length_ang": 1.375, "bond_order": 0.29}]}, "the products' complex"], "barrier_at_25_C_kJ_per_mol": {"ωB97M-V": 121.0, "PBE0-D3(BJ)": 114.2, "r²SCAN-D4": 96.8, "LC-ωPBE-D3(BJ)": 118.7, "CCSD(T)": 137.4, "ωB97M-V in C-PCM": 130.3}}, "net_reaction": {"about": "That bond's reaction with the neutral reagent, between separate molecules in the continuum with no explicit water, each at 1 mol/L but for water, which is pure. Against eight measured equilibria, ωB97M-V's net reactions are 28 kJ/mol (109%) too favourable for the four in which HF replaces a borate's OH, and 6 (47%) off on average for the rest.", "smiles": "C=C[Si](F)(F)F + O >> C=C + O[Si](F)(F)F", "free_energy_at_25_C_kJ_per_mol": {"ωB97M-V": -91.5, "PBE0-D3(BJ)": -85.8, "r²SCAN-D4": -95.0, "LC-ωPBE-D3(BJ)": -87.1, "CCSD(T)": -94.3, "ωB97M-V in C-PCM": -98.5}, "energy_without_thermal_terms_by_ωB97M-V_kJ_per_mol": -78.8}, "starts_in_the_search": 7691, "series": ["SiF₃ bound to an organic group, in which what changes is the group that leaves", "SiF₃–CH=CH₂ with each etchant"], "structures_ang": {"the separate cluster": ["C 0.295 0.194 1.524", "C 0.648 0.297 0.231", "Si -0.436 -0.240 -1.118", "F -0.798 0.928 -2.147", "F -1.829 -0.811 -0.591", "F 0.199 -1.391 -2.027", "H 0.965 0.523 2.325", "H -0.670 -0.221 1.835", "H 1.626 0.720 -0.031"], "the reactants' complex": ["C -1.475 -1.731 2.808", "C -1.299 -1.250 1.566", "Si 0.103 -1.783 0.523", "F 0.866 -2.927 1.380", "F -0.208 -2.601 -0.821", "F 1.322 -0.773 0.269", "O 2.054 2.361 -1.106", "O -0.253 2.309 0.410", "O 0.994 0.545 -2.868", "O -0.857 0.009 -0.975", "H -2.318 -1.405 3.428", "H -0.795 -2.462 3.256", "H -2.011 -0.519 1.173", "H 2.189 3.253 -1.459", "H 1.267 2.432 -0.511", "H -0.104 2.060 1.335", "H -0.584 1.488 -0.025", "H 1.623 -0.183 -2.986", "H 1.467 1.207 -2.302", "H -1.734 -0.171 -1.346", "H -0.247 0.139 -1.750"], "saddle 1": ["C 0.347 -2.818 -0.279", "C 0.322 -1.542 0.141", "Si 1.105 -1.014 1.714", "F 0.197 -0.619 2.986", "F 2.497 -0.202 1.717", "F 1.690 -2.421 2.308", "O 1.146 1.492 -1.626", "O 0.409 1.070 1.034", "O -1.513 1.094 -2.252", "O -2.170 1.177 0.400", "H 0.835 -3.613 0.293", "H -0.125 -3.114 -1.222", "H -0.182 -0.799 -0.483", "H 1.000 1.416 -0.655", "H 1.470 2.395 -1.763", "H 0.631 1.763 1.676", "H -0.581 1.133 0.884", "H -0.551 1.290 -2.136", "H -1.861 1.824 -2.786", "H -2.624 0.352 0.632", "H -2.041 1.135 -0.583"], "intermediate 1": ["C -2.901 0.521 -0.406", "C -1.973 1.263 0.219", "Si -0.179 1.399 -0.249", "F -0.289 0.324 -1.578", "F 0.194 2.409 1.062", "F 0.326 2.571 -1.285", "O 2.240 0.650 2.624", "O 1.616 -2.008 -0.394", "O -0.656 -2.383 -1.825", "O 1.028 0.316 0.383", "H -2.664 -0.089 -1.283", "H -3.943 0.493 -0.064", "H -2.295 1.845 1.092", "H 2.810 -0.113 2.814", "H 2.838 1.416 2.620", "H 2.376 -2.028 -0.997", "H 0.837 -2.306 -0.932", "H -1.392 -2.730 -1.298", "H -0.749 -1.410 -1.783", "H 1.504 0.488 1.271", "H 1.273 -0.628 0.007"], "saddle 2": ["C -2.845 0.466 -0.405", "C -1.917 1.214 0.214", "Si -0.134 1.413 -0.296", "F -0.283 0.374 -1.670", "F 0.202 2.466 1.012", "F 0.300 2.618 -1.336", "O 2.454 0.870 2.512", "O 1.452 -1.977 -0.220", "O -0.436 -2.304 -1.944", "O 1.093 0.370 0.266", "H -2.618 -0.112 -1.307", "H -3.875 0.400 -0.033", "H -2.232 1.760 1.112", "H 1.932 1.316 3.198", "H 2.744 0.041 2.925", "H 0.741 -2.243 -0.903", "H 1.279 -2.488 0.590", "H -0.154 -2.599 -2.825", "H -0.534 -1.329 -2.012", "H 1.556 0.610 1.117", "H 1.278 -0.865 0.004"], "intermediate 2": ["C -1.194 1.885 -0.564", "C 0.062 1.692 -1.003", "Si 0.771 0.106 -1.696", "F 0.658 -0.205 -3.312", "F 2.300 0.837 -1.981", "F -0.700 -0.783 -1.488", "O 1.520 -1.052 -0.700", "O 0.438 -1.511 1.588", "O 0.195 0.926 2.382", "O -1.890 -1.964 0.626", "H -1.528 2.856 -0.181", "H -1.940 1.083 -0.571", "H 0.742 2.552 -0.961", "H 2.476 -0.918 -0.610", "H 0.923 -1.388 0.693", "H 0.369 -0.565 1.977", "H -0.517 -1.776 1.318", "H 1.010 1.322 2.732", "H 0.029 1.388 1.539", "H -2.107 -2.894 0.453", "H -1.616 -1.590 -0.242"], "saddle 3": ["C 2.435 -1.456 0.783", "C 1.137 -1.048 0.731", "Si 0.864 0.861 1.185", "F -0.407 0.331 2.152", "F 1.650 1.444 2.499", "F 2.165 1.294 0.196", "O -2.257 -0.828 -1.606", "O 0.354 -0.497 -1.750", "O -2.825 1.310 -0.035", "O -0.180 1.885 0.384", "H 2.723 -2.420 1.217", "H 3.244 -0.830 0.393", "H 0.389 -1.733 1.143", "H -2.714 -0.713 -2.454", "H 0.734 -1.234 -2.257", "H -0.645 -0.646 -1.746", "H 0.799 -0.674 -0.440", "H -3.233 1.078 0.813", "H -2.551 -0.064 -1.042", "H 0.213 2.384 -0.349", "H -1.895 1.558 0.185"], "the products' complex": ["C -0.518 -0.836 2.255", "C 0.747 -1.253 2.376", "Si 0.541 -0.614 -1.867", "F 1.340 -0.381 -3.274", "F 1.976 -0.399 -1.007", "F -0.921 -0.660 -2.686", "O 0.993 1.827 1.013", "O 0.302 -2.146 -1.289", "O -2.418 1.729 -1.186", "O -0.054 0.791 -1.050", "H -1.036 -0.851 1.290", "H -1.086 -0.463 3.114", "H 1.267 -1.241 3.340", "H 1.938 2.035 0.928", "H 0.428 1.223 -0.244", "H 1.310 -1.628 1.516", "H 0.995 -2.461 -0.690", "H -2.648 2.036 -2.079", "H -3.088 1.058 -0.972", "H 0.947 1.097 1.658", "H -1.018 1.137 -1.147"], "saddle 4": ["C -1.863 -1.630 1.487", "C -1.450 -0.364 1.201", "Si -1.326 0.076 -0.725", "F -2.575 -0.350 -1.703", "F -2.127 1.511 -0.326", "F -0.588 -1.419 -1.022", "O -0.067 0.938 -1.378", "O 1.191 -0.178 1.413", "O 2.157 -0.303 -2.370", "O 1.494 2.277 0.456", "H -1.517 -2.486 0.900", "H -2.553 -1.845 2.311", "H -1.849 0.433 1.837", "H 1.988 -0.885 -3.128", "H 0.680 0.408 -1.750", "H 1.307 -0.241 2.376", "H -0.159 -0.307 1.191", "H 2.534 -0.889 -1.695", "H 1.435 0.764 1.159", "H 2.357 2.493 0.069", "H 0.930 1.997 -0.304"]}, "run_times": ["search by a learned potential (OrbMol-v2) plus a model of solvation, 2 runs (12 to 21 atoms): 287 to 1,506 s each on 16 vCPUs (AMD EPYC, Intel Xeon).", "convergence of saddles, with the descents to their ends, by B3LYP-D4 in C-PCM water, in PySCF, 4 runs (21 atoms): 236 to 560 s each on 8 vCPUs (AMD EPYC).", "relaxation of the lowest candidates by B3LYP-D4 in C-PCM water, in PySCF, 6 runs (21 atoms): 185 to 368 s each on 8 vCPUs (AMD EPYC, Intel Xeon).", "vibrations by B3LYP-D4 in C-PCM water, in PySCF, 10 runs (21 atoms): 295 to 651 s each on 16 vCPUs (AMD EPYC, Intel Xeon).", "def2-TZVPD single points in PySCF, in four functionals in SMD water, and in ωB97M-V also in C-PCM and a vacuum, 15 runs (3 to 21 atoms): 18 to 1,139 s each on 4 vCPUs (AMD EPYC, Intel Xeon).", "search by a learned potential (OrbMol-v2) plus a model of solvation, 4 runs (3 to 9 atoms): 10 to 93 s each on 4 vCPUs (AMD EPYC).", "relaxation of the lowest candidates by B3LYP-D4 in C-PCM water, in PySCF, 5 runs (3 to 12 atoms): 12 to 133 s each on 4 vCPUs (AMD EPYC).", "vibrations by B3LYP-D4 in C-PCM water, in PySCF, 5 runs (3 to 12 atoms): 7 to 235 s each on 4 vCPUs (AMD EPYC, Intel Xeon)."]}